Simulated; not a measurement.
{"formula": "Hf3Co", "space_group": "Imm2", "property": "plasma frequency and Fermi velocity", "method": {"name": "r²SCAN", "program": "The DFT code and BoltzTraP2 26.3.1", "known_error": "In our tests on 28 metals, its plasma frequencies missed the measured ones by 13% in the median and were mostly too high, most of all in the magnets Fe and FeSn, at 1.7 and 2.6 times the measured."}, "notes": ["BoltzTraP2 interpolated the bands from 454 irreducible k-points. The sums over the Fermi surface are at 300 K, without spin–orbit coupling. The plasma frequency is Drude's, unscreened. All electrons are taken to have one mean free path λ, which isn't calculated. Correlations that make electrons heavier are left out.", "These are the figures of the magnetic order that is given, and can change much with that order.", "The remaining notes are on the crystal's structure and ground state.", "r²SCAN puts the magnetic metals Cr, Fe and Co too low in energy beside many of their compounds, so one that has been made can seem unstable, most of all where that element is among its competing phases.", "r²SCAN can give a metal moments that are too large, or that the real one lacks, and can choose the wrong order."], "caution": "The crystal's structure or ground state is in some doubt; see the notes after the results.", "values": {"plasma_frequency_eV": 3.27, "rms_fermi_velocity_1e5_m_per_s": 3.1, "resistivity_times_mean_free_path_1e-16_ohm_m2": 16.1, "lowest_plasma_frequency_eV": 2.07, "highest_plasma_frequency_eV": 3.9, "resistivity_times_mean_free_path_along_best_axis_1e-16_ohm_m2": 11.4, "resistivity_times_mean_free_path_along_worst_axis_1e-16_ohm_m2": 33.0, "spin_polarisation_of_current_percent": 28}, "structure": {"cell": {"a": 3.13, "b": 9.54, "c": 5.159}, "sites": [["Hf", "2a", 0, 0, 0], ["Hf", "4d", 0, 0.2023, 0.4573], ["Co", "2b", 0, 0.5, 0.1148]], "relaxed_in": "r²SCAN", "starting_structure": "a calculated one from the Alexandria database"}, "ground_state": {"method": "r²SCAN", "program": "dft", "energy_above_hull_meV_per_atom": 116, "magnetic_order": "ferromagnetic"}, "notes_on_the_results": {"notes": ["The plasma frequency is 3.90 eV along c, 3.54 along a and 2.07 along b, with a root mean square of 3.27.", "The resistivity times λ is 11.4 × 10⁻¹⁶ Ω m² along c, 14.6 along a and 33.0 along b, with a harmonic mean of 16.1.", "The mean plasma frequency is 2.61 eV for the majority spin and 1.96 eV for the minority spin, which add in squares. In these sums the two spins have 0.61 and 0.20 states per eV and atom, with root-mean-square velocities of 2.87 and 3.73 × 10⁵ m/s. With one relaxation time, the current's spin polarisation is 28%, in favour of the majority spin.", "The remaining notes are on the crystal's structure and ground state.", "Another structure of this formula, one built by analogy in space group Cmcm, lies 66 meV per atom below the crystal."]}, "run_times": {"this_property": ["r²SCAN single point with band energies, 3 runs (4 atoms, 4,608 k-points, spin-polarised): from 71 s (bands at 159 k-points) to 96 s (bands at 320 k-points) on 16 vCPUs (Intel Xeon), summing to 4.2 min.", "BoltzTraP2, band interpolation and Boltzmann transport, 2 runs (4 atoms, 8 bands): 6 s (454 irreducible k-points) and 7 s (159 irreducible k-points) on 4 vCPUs (AMD EPYC).", "Together these used 69 vCPU-minutes."]}}